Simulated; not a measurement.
{"formula": "Mn3O(PO4)3", "space_group": "P2_1/m", "property": "relaxed structure and formation energy", "method": {"name": "r²SCAN", "program": "dft", "known_error": "On oxides and halides in our tests, it missed measured formation enthalpies by 0.07 eV per atom and volumes by 1% on average. Its competing phases and elements may have used any of our builds. Put on one zero, their energies agreed within 0.13 meV per atom in nine of ten, but about one magnetic run in fifty ended in another state."}, "notes": ["A learned potential took the relaxation's first steps, and DFT finished it. No distortion of lower symmetry was looked for, except any that an order of spins or orbitals brings, so the crystal may be unstable against one.", "The hull is built from a list of measured and predicted phases of these elements, in the same method. Most of those were relaxed by a learned potential and then loosely by DFT, which in a few left the potential's cell as it was.", "In our tests the cohesive energies of 22 transition metals missed by 0.4 eV per atom on average, and a compound carries its elements' errors in proportion.", "The states at the Fermi level are averaged over about 0.1 eV.", "A label such as Mn1 counts that element's sites, in the structure's order.", "Without a U, r²SCAN can turn an insulating oxide or halide with moments into a metal.", "r²SCAN can give a metal moments that are too large, or that the real one lacks, and can choose the wrong order."], "caution": "Some of these results are doubtful; see the notes after them.", "structure": {"cell": {"a": 7.274, "b": 6.099, "c": 10.289, "beta": 100.17}, "sites": [["Mn", "2a", 0, 0, 0], ["Mn", "2e", 0.2362, 0.25, 0.5507], ["Mn", "2e", 0.6274, 0.25, 0.8073], ["P", "2e", 0.2704, 0.25, 0.2284], ["P", "2e", 0.3034, 0.25, 0.883], ["P", "2e", 0.7846, 0.25, 0.5284], ["O", "2e", 0.0836, 0.25, 0.1171], ["O", "2e", 0.2092, 0.25, 0.3605], ["O", "2e", 0.3508, 0.25, 0.7407], ["O", "2e", 0.507, 0.25, 0.957], ["O", "2e", 0.655, 0.25, 0.6321], ["O", "2e", 0.8721, 0.25, 0.9037], ["O", "2e", 0.9871, 0.25, 0.5972], ["O", "4f", 0.1955, 0.0436, 0.9084], ["O", "4f", 0.2674, 0.5507, 0.5618], ["O", "4f", 0.3798, 0.0526, 0.1958]], "relaxed_in": "r²SCAN", "before_relaxation": {"source": "a calculated one from the Materials Project", "space_group": "P2_1/m", "cell": {"a": 7.436, "b": 6.218, "c": 10.47, "beta": 99.45}, "sites": [["Mn", "2a", 0, 0, 0], ["Mn", "2e", 0.2343, 0.25, 0.5526], ["Mn", "2e", 0.6319, 0.25, 0.8032], ["P", "2e", 0.2606, 0.25, 0.2318], ["P", "2e", 0.3066, 0.25, 0.8833], ["P", "2e", 0.7868, 0.25, 0.5263], ["O", "2e", 0.0798, 0.25, 0.1218], ["O", "2e", 0.1973, 0.25, 0.3625], ["O", "2e", 0.3516, 0.25, 0.7412], ["O", "2e", 0.5086, 0.25, 0.9535], ["O", "2e", 0.6484, 0.25, 0.6231], ["O", "2e", 0.8746, 0.25, 0.8998], ["O", "2e", 0.9811, 0.25, 0.5999], ["O", "4f", 0.2027, 0.045, 0.911], ["O", "4f", 0.2593, 0.5536, 0.5648], ["O", "4f", 0.3723, 0.0545, 0.2027]]}}, "values": {"formation_energy_eV_per_atom": -2.154, "energy_above_hull_meV_per_atom": 57, "cohesive_energy_eV_per_atom": 5.14, "band_gap_eV": 0.0, "states_at_fermi_level_per_eV_per_atom": 0.15, "unenhanced_sommerfeld_coefficient_mJ_per_K2_per_mol_of_atoms": 0.36, "density_g_per_cm3": 3.44, "volume_Å3_per_atom": 11.82, "magnetic_order": "antiferromagnetic", "kind_of_order_is_decided_in_this_method": false, "net_moment_μB_per_formula_unit": 0.0, "dimensions_of_bonding": 3, "is_polar": false, "nearest_neighbours_Å": {"P–O": 1.5, "Mn–O": 1.85}, "neighbours": {"Mn1": "6 O (2 at 1.86, 2 at 1.96 and 2 at 1.97 Å) [MnO₆ octahedron, angles 77 to 103°]", "Mn2": "5 O at 1.85 to 1.99 Å [MnO₅ square pyramid]", "Mn3": "6 O at 1.85 to 2.01 Å [MnO₆ octahedron, angles 73 to 105°]", "P1, P2 and P3": "4 O at 1.50 to 1.62 Å", "O1 and O3": "1 P at 1.56 to 1.62 Å and 2 Mn at 1.97 to 2.01 Å", "O2, O4, O5, O7, O8, O9 and O10": "1 P at 1.50 to 1.54 Å and 1 Mn at 1.85 to 1.95 Å (P–O–Mn 98 to 157°)", "O6": "3 Mn (1 at 1.88 and 2 at 1.96 Å)"}, "shortest_distances_of_other_pairs_Å": {"Mn–Mn": 3.05}, "lowest_mixture_of_other_formulas": [{"formula": "MnP2O7", "space_group": "P-1", "share_of_atoms": 0.526, "formation_energy_eV_per_atom": -2.223, "structure_is_from": "the Materials Project"}, {"formula": "MnPO4", "space_group": "P2_1/c", "share_of_atoms": 0.316, "formation_energy_eV_per_atom": -2.295, "structure_is_by_analogy": true}, {"formula": "MnO2", "space_group": "P4_2/mnm", "share_of_atoms": 0.158, "formation_energy_eV_per_atom": -2.008, "structure_is_from": "the Materials Project"}], "energy_above_that_mixture_meV_per_atom": 57}, "notes_on_the_results": {"notes": ["In r²SCAN+U the crystal comes out ferromagnetic instead.", "Through its 6 O, Mn1 shares edges with 2 Mn, and corners with 2 Mn (Mn–O–Mn 126°) and 4 P. Through its 5 O, Mn2 shares corners with 1 Mn (Mn–O–Mn 124°) and 5 P. Through its 6 O, Mn3 shares an edge with 1 P, and corners with 3 Mn (Mn–O–Mn 124 to 126°) and 3 P. Through its 4 O, P1 shares corners with 5 Mn. Through its 4 O, P2 shares an edge with 1 Mn, and corners with 3 Mn. Through its 4 O, P3 shares corners with 4 Mn.", "The formation energy is relative to antiferromagnetic δ-Mn (lower in r²SCAN than its usual form), black P (measured enthalpies usually start from red P or else from white P, which lies higher) and O₂ molecules.", "No other structure of this formula was found to lie lower.", "The magnetic order is undecided, since the lowest states are too close to rank with confidence."]}, "run_times": {"relaxation_and_ground_state": ["The learned potential PET-OMat, first guess at the structure, which DFT may not use (38 atoms): 17 s on 4 vCPUs (AMD EPYC).", "r²SCAN single point, 55 runs (spin-polarised): from 9 s (38 atoms, 24 k-points) to 6.0 min (76 atoms, 128 k-points) on 16 vCPUs, summing to 56 min.", "r²SCAN relaxation, 8 runs (spin-polarised): from 67 s (38 atoms, 80 k-points, 7 steps) to 5.8 min (76 atoms, 40 k-points, 11 steps) on 16 vCPUs (Intel Xeon), summing to 28 min.", "r²SCAN single point with band energies (76 atoms, 128 k-points, bands at 116 k-points, spin-polarised): 6.8 min on 16 vCPUs (Intel Xeon).", "Together these used 24 vCPU-hours."]}}